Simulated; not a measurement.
{"formula": "Ag2Ga13", "space_group": "R-3m", "property": "plasma frequency and Fermi velocity", "method": {"name": "r²SCAN", "program": "The DFT code and BoltzTraP2 26.3.1", "known_error": "In our tests on 28 metals, its plasma frequencies missed the measured ones by 13% in the median and were mostly too high, most of all in the magnets Fe and FeSn, at 1.7 and 2.6 times the measured."}, "notes": ["BoltzTraP2 interpolated the bands from 4237 irreducible k-points. The sums over the Fermi surface are at 300 K, without spin–orbit coupling. The plasma frequency is Drude's, unscreened. All electrons are taken to have one mean free path λ, which isn't calculated. Correlations that make electrons heavier are left out."], "values": {"plasma_frequency_eV": 5.33, "rms_fermi_velocity_1e5_m_per_s": 8.07, "resistivity_times_mean_free_path_1e-16_ohm_m2": 14.9, "lowest_plasma_frequency_eV": 4.13, "highest_plasma_frequency_eV": 5.84, "resistivity_times_mean_free_path_along_best_axis_1e-16_ohm_m2": 12.7, "resistivity_times_mean_free_path_along_worst_axis_1e-16_ohm_m2": 23.2}, "structure": {"cell": {"a": 7.58, "c": 17.38}, "sites": [["Ag", "6c", 0, 0, 0.2598], ["Ga", "3a", 0, 0, 0], ["Ga", "18h", 0.1204, 0.8796, 0.3968], ["Ga", "18h", 0.1251, 0.8749, 0.1308]], "relaxed_in": "r²SCAN", "starting_structure": "a calculated one from the Alexandria database"}, "ground_state": {"method": "r²SCAN", "program": "dft", "energy_above_hull_meV_per_atom": 111, "magnetic_order": "none"}, "notes_on_the_results": {"notes": ["The plasma frequency is 5.84 eV in the ab plane and 4.13 along c, with a root mean square of 5.33. On their own k-mesh, these sums have 0.32 states per eV and atom at the Fermi level.", "The resistivity times λ is 12.7 × 10⁻¹⁶ Ω m² in the ab plane and 23.2 along c, with a harmonic mean of 14.9."]}, "run_times": {"this_property": ["r²SCAN single point with band energies, 13 runs (15 atoms, 196 k-points): from 10 s (bands at 85 k-points) to 1.9 min (bands at 1,469 k-points) on 16 vCPUs (Intel Xeon), summing to 11 min.", "BoltzTraP2, band interpolation and Boltzmann transport, 5 runs (15 atoms): from 6 s (6 bands, 44 irreducible k-points) to 20 s (7 bands, 1,469 irreducible k-points) on 4 vCPUs (Intel Xeon), summing to 55 s.", "BoltzTraP2, band interpolation and Boltzmann transport (15 atoms, 7 bands, 4,237 irreducible k-points): 79 s on 32 vCPUs (Intel Xeon).", "Together these used 3.8 vCPU-hours."]}}